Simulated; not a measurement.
{"formula": "LaCoSi", "space_group": "P4/nmm", "property": "relaxed structure and formation energy", "method": {"name": "r²SCAN+rVV10", "program": "dft", "known_error": "On layered crystals in our tests, it missed measured formation enthalpies by 0.08 eV per atom and volumes by 1.9% on average."}, "notes": ["A learned potential took the relaxation's first steps, and DFT finished it. No distortion of lower symmetry was looked for, except any that an order of spins or orbitals brings, so the crystal may be unstable against one.", "The hull is built from a list of measured and predicted phases of these elements, in the same method. Most of those were relaxed by a learned potential and then loosely by DFT, which in a few left the potential's cell as it was.", "In our tests the cohesive energies of 22 transition metals missed by 0.4 eV per atom on average, and a compound carries its elements' errors in proportion.", "The states at the Fermi level are averaged over about 0.1 eV.", "r²SCAN puts the magnetic metals Cr, Fe and Co too low in energy beside many of their compounds, so one that has been made can seem unstable, most of all where that element is among its competing phases. In our tests, the formation energies of CoSb, Co₂P, Zr₂Co, HfCo₂, FeGe, FeSi and Cr₃Si lay about 0.1 to 0.2 eV per atom above measured ones, but those of Pt's alloys with Cr or Fe (CrPt₃, FePt, FePt₃ and Fe₃Pt) lay about as far below.", "r²SCAN+rVV10 can give a metal moments that are too large, or that the real one lacks, and can choose the wrong order."], "caution": "Some of these results are doubtful; see the notes after them.", "values": {"formation_energy_eV_per_atom": -0.645, "energy_above_hull_meV_per_atom": 0, "cohesive_energy_eV_per_atom": 5.32, "band_gap_eV": 0.0, "states_at_fermi_level_per_eV_per_atom": 0.29, "unenhanced_sommerfeld_coefficient_mJ_per_K2_per_mol_of_atoms": 0.69, "density_g_per_cm3": 6.35, "volume_Å3_per_atom": 19.71, "magnetic_order": "antiferromagnetic", "kind_of_order_is_decided_in_this_method": false, "net_moment_μB_per_formula_unit": 0.0, "dimensions_of_bonding": 3, "is_polar": false, "nearest_neighbours_Å": {"Co–Si": 2.33, "La–Co": 3.02}, "neighbours": {"La": "4 Co at 3.02 Å, 6 Si (4 at 3.06, 1 at 3.39 and 1 at 3.83 Å) and 8 La (4 at 3.97 and 4 at 4.05 Å)", "Co": "4 Si at 2.33 Å, 4 Co at 2.86 Å and 4 La at 3.02 Å", "Si": "4 Co at 2.33 Å, 6 La (4 at 3.06, 1 at 3.39 and 1 at 3.83 Å) and 4 Si at 3.67 Å"}, "lowest_mixture_of_other_formulas": [{"formula": "La4Si3", "space_group": "I-43d", "share_of_atoms": 0.467, "formation_energy_eV_per_atom": -0.764, "structure_is_by_analogy": true}, {"formula": "LaCo2Si2", "space_group": "I4/mmm", "share_of_atoms": 0.333, "formation_energy_eV_per_atom": -0.664, "structure_is_from": "the Materials Project"}, {"formula": "Co", "share_of_atoms": 0.2}], "energy_above_that_mixture_meV_per_atom": -67}, "structure": {"origin_choice": 2, "cell": {"a": 4.048, "c": 7.217}, "sites": [["La", "2c", 0.25, 0.25, 0.3099], ["Co", "2a", 0.75, 0.25, 0], ["Si", "2c", 0.25, 0.25, 0.8405]], "relaxed_in": "r²SCAN+rVV10", "before_relaxation": {"source": "a calculated one from the Materials Project", "space_group": "P4/nmm", "origin_choice": 2, "cell": {"a": 4.061, "c": 7.304}, "sites": [["La", "2c", 0.25, 0.25, 0.3048], ["Co", "2a", 0.75, 0.25, 0], ["Si", "2c", 0.25, 0.25, 0.846]]}}, "measured": ["Measurements find no magnetic order, by magnetic susceptibility, on a powder (Welter et al., Journal of Alloys and Compounds, 1994)."], "notes_on_the_results": {"notes": ["The formation energy is relative to double hcp La, ferromagnetic fcc Co (lower in r²SCAN+rVV10 than its usual form) and diamond Si.", "Learned potentials relaxed some other structures of this formula and put them higher, and DFT didn't calculate them, so one may still be lower. The nearest are in space groups P2_13 and I4_1md, and are estimated to lie about 30 and 125 meV per atom higher.", "The relaxed crystal is itself among the listed phases, one from the Materials Project, and the Materials Project or the COD lists a sample in its space group.", "The magnetic order is undecided, since the lowest states are too close to rank with confidence.", "In its magnetic order, a distortion strains the crystal by up to 1.0%, which is averaged out in the structure that is given.", "It has no gap, as the valence and conduction bands overlap, by at least 0.53 eV."]}, "run_times": {"relaxation_and_ground_state": ["r²SCAN+rVV10 single point, 8 runs (6 atoms): from 6 s (384 k-points, light settings) to 35 s (400 k-points, spin-polarised, light settings) on 4 vCPUs, summing to 2.4 min.", "r²SCAN+rVV10 single point, 10 runs (spin-polarised): from 6 s (12 atoms, 196 k-points, light settings) to 31 s (12 atoms, 200 k-points, light settings) on 16 vCPUs, summing to 2.8 min.", "r²SCAN+rVV10 relaxation, 3 runs (spin-polarised): from 24 s (6 atoms, 405 k-points, 7 steps) to 2.2 min (12 atoms, 200 k-points, 6 steps) on 16 vCPUs, summing to 3.8 min.", "r²SCAN+rVV10 single point with band energies, 3 runs (12 atoms, 400 k-points, spin-polarised): from 23 s (bands at 36 k-points) to 66 s (bands at 190 k-points) on 16 vCPUs, summing to 2.5 min.", "Together these used 2.6 vCPU-hours."]}}